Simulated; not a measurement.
{"formula": "Ca2HfPt7P3", "space_group": "I-4m2", "property": "orbital make-up of the electronic states", "method": {"name": "r²SCAN, with Löwdin's projections of the states", "program": "our DFT code", "known_error": "In our tests on 61 crystals, our DFT code and VASP agreed within 0.05 eV on a centre and 1 point on a share nine times in ten, but another choice of orbitals often changes a share by 10 to 60% of itself, and typically moves a centre by 0.1 eV, or by 0.3 for an early metal's d and 0.7 for a metal's p."}, "notes": ["Our DFT code projects the states on free atoms' orbitals, made orthogonal by Löwdin's method, and our own script averages over energy, so counts and shares are approximate.", "A shell's centre is the mean energy of the middle 80% of its filled states, over all its element's atoms, and its marks are the means around their 10% and 90% points. Its count includes its share of the bonds, so a formally empty shell has one too.", "Energies are from the Fermi level, and states are counted down to −12 eV, or −17 for Hf 5d and P 3p. A shell may have gaps between its marks, so its centre is a mean and needn't be a level. Weight in a distant band can pull a mark far out, and the centre too.", "Densities of states are of both spins, and are converged to about 5%, except beside narrow peaks and in dips. Those at the Fermi level are averaged over about 0.1 eV, so beside a steep edge they take in its tail.", "The rest of the states lies in shells that aren't named, such as most elements' outer s, or in no orbital, as between the atoms. Most metals' empty p shells aren't projected on, so their neighbours' counts and shares take in part of that weight.", "The empty d shell of Ca is projected on for the shares, and not for the counts.", "The d shell of Ca is wide enough to take in part of the neighbours' states, so its weight at the Fermi level can be too high.", "These states are calculated without spin–orbit coupling, which would split Hf 5d and Pt 5d."], "structure": {"cell": {"a": 4.053, "c": 27.217}, "sites": [["Ca", "4e", 0, 0, 0.1679], ["Hf", "2a", 0, 0, 0], ["Pt", "2b", 0, 0, 0.5], ["Pt", "4e", 0, 0, 0.2921], ["Pt", "4f", 0, 0.5, 0.0727], ["Pt", "4f", 0, 0.5, 0.5738], ["P", "2c", 0, 0.5, 0.25], ["P", "4e", 0, 0, 0.3763]], "relaxed_in": "r²SCAN", "starting_structure": "a calculated one, made by putting other elements into a structure from the Materials Project or the Crystallography Open Database and relaxing it with the learned potential PET-OMat"}, "values": {"filled_shells": {"Hf 5d": {"electrons_per_atom": 2.9, "centre_eV": -4.34, "lower_mark_eV": -6.9, "upper_mark_eV": -1.5}, "Pt 5d": {"electrons_per_atom": 8.9, "centre_eV": -4.16, "lower_mark_eV": -6.5, "upper_mark_eV": -2.0}, "P 3p": {"electrons_per_atom": 3.9, "centre_eV": -4.94, "lower_mark_eV": -7.5, "upper_mark_eV": -1.0}}, "states_at_the_fermi_level_per_eV_per_atom": 0.32, "mean_states_per_eV_per_atom_in_ranges_from_the_fermi_level": {"−1.5 to 0 eV": 0.33, "−0.3 to 0 eV": 0.3, "0 to 0.3 eV": 0.31, "0 to 1.5 eV": 0.37}, "shares_at_the_fermi_level_percent": {"Pt 5d": 50, "P 3p": 22, "Ca 3d": 8, "Hf 5d": 4, "the rest": 16}, "states_at_the_fermi_level_per_eV_per_atom_of_its_element": {"Ca 3d": 0.16, "Hf 5d": 0.18, "Pt 5d": 0.3, "P 3p": 0.3}}, "ground_state": {"method": "r²SCAN", "program": "our DFT code", "energy_above_hull_meV_per_atom": 0, "magnetic_order": "none"}, "notes_on_the_results": {"notes": ["Within 1.5 eV of the Fermi level the density of states, per eV and atom and averaged over about 0.1 eV, is highest (0.69) at the lower end of that range. Within 1.5 eV of the Fermi level it is lowest (0.26) at −1.00 eV."]}, "run_times": {"this_property": ["Our DFT code, r²SCAN single point with density of states, 2 runs (13 atoms, 9×9×9 k-mesh, 16×16×16 k-mesh for the density of states): 96 s to 2.0 min each on 16 vCPUs (AMD EPYC).", "Of these, the runs added for the analysis of the shells (methods run: r²SCAN) used 26 vCPU-minutes.", "Of these, the runs added for the analysis of the Fermi level (methods run: r²SCAN) used 32 vCPU-minutes.", "A calculation may also rest on runs that weren't added for it."]}}